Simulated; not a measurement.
{"formula": "AgIn7", "space_group": "Fm-3m", "property": "orbital make-up of the electronic states", "method": {"name": "r²SCAN, with Löwdin's projections of the states", "program": "our DFT code", "known_error": "In our tests on 61 crystals, our DFT code and VASP agreed within 0.05 eV on a centre and 1 point on a share nine times in ten, but another choice of orbitals often changes a share by 10 to 60% of itself, and typically moves a centre by 0.1 eV, or by 0.3 for an early metal's d and 0.7 for a metal's p."}, "notes": ["Our DFT code projects the states on free atoms' orbitals, made orthogonal by Löwdin's method, and our own script averages over energy, so counts and shares are approximate.", "A shell's centre is the mean energy of the middle 80% of its filled states, over all its element's atoms, and its marks are the means around their 10% and 90% points. Its count includes its share of the bonds, so a formally empty shell has one too.", "Energies are from the Fermi level, and states are counted down to −12 eV, or −17 for In 5s and In 5p. A shell may have gaps between its marks, so its centre is a mean and needn't be a level. Weight in a distant band can pull a mark far out, and the centre too.", "Densities of states are of both spins, and are converged to about 5%, except beside narrow peaks and in dips. Those at the Fermi level are averaged over about 0.1 eV, so beside a steep edge they take in its tail.", "The rest of the states lies in shells that aren't named, such as most elements' outer s, or in no orbital, as between the atoms. Most metals' empty p shells aren't projected on, so their neighbours' counts and shares take in part of that weight.", "These states are calculated without spin–orbit coupling, which would split In 5p."], "structure": {"cell": {"a": 9.278}, "sites": [["Ag", "4a", 0, 0, 0], ["In", "4b", 0.5, 0.5, 0.5], ["In", "24d", 0, 0.25, 0.25]], "relaxed_in": "r²SCAN", "starting_structure": "a calculated one from the Alexandria database"}, "values": {"filled_shells": {"Ag 4d": {"electrons_per_atom": 9.8, "centre_eV": -4.73, "lower_mark_eV": -5.3, "upper_mark_eV": -3.9}, "In 5s": {"electrons_per_atom": 1.3, "centre_eV": -4.58, "lower_mark_eV": -8.5, "upper_mark_eV": -0.9}, "In 5p": {"electrons_per_atom": 1.8, "centre_eV": -3.62, "lower_mark_eV": -7.8, "upper_mark_eV": -0.5}}, "states_at_the_fermi_level_per_eV_per_atom": 0.39, "mean_states_per_eV_per_atom_in_ranges_from_the_fermi_level": {"−1.5 to 0 eV": 0.41, "−0.3 to 0 eV": 0.41, "0 to 0.3 eV": null, "0 to 1.5 eV": 0.41}, "shares_at_the_fermi_level_percent": {"In 5p": 64, "In 5s": 28, "Ag 4d": 1, "the rest": 6}, "states_at_the_fermi_level_per_eV_per_atom_of_its_element": {"Ag 4d": 0.047, "In 5s": 0.13, "In 5p": 0.29}}, "ground_state": {"method": "r²SCAN", "program": "our DFT code", "energy_above_hull_meV_per_atom": 69, "magnetic_order": "none"}, "notes_on_the_results": {"notes": ["No value is given for the mean density of states from 0 to 0.3 eV, since the k-mesh may be too coarse for it."]}, "run_times": {"this_property": ["Our DFT code, r²SCAN single point with density of states (8 atoms, 7×7×7 k-mesh, 12×12×12 k-mesh for the density of states): 22 s on 4 vCPUs (AMD EPYC)."]}}